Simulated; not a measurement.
{"material": "A stack of α-In₂Se₃-type Ga₂Se₃ (fourfold side down), α-In₂Se₃-type Ga₂Se₃ (fourfold side up) and α-In₂Se₃-type Ga₂Se₃ (fourfold side up), from the bottom, stacked as AbBcA BaCcB CbAaC", "series": ["3 layers of α-In₂Se₃-type Ga₂Se₃: the stacking changes"], "method": "Plane-wave PAW DFT in VASP, with static nuclei and a dipole correction, for a free-standing stack. It's relaxed in r²SCAN+rVV10 at 480 eV and 12×12 k-points, and again in each of rev-vdW-DF2, optB86b-vdW and LDA, on that method's own lattice. The lattice is the lone layer's. HSE06-D3(BJ) gives single points on the r²SCAN+rVV10 structures, at 350 eV and 6×6 k-points. Levels are generalised Kohn–Sham ones, on the mesh and the lines of symmetry, or for HSE06 on its mesh and at the main method's edges and valleys. Spin–orbit coupling is left out unless it's named, and starts with spin were tried in r²SCAN+rVV10. Each layer's type of structure is assumed, and it may never have been made in that form. The stacking is chosen, and keeps its threefold symmetry. It needn't be the lowest. Where a gap is closed, or so small that the smearing lets charge cross it, those k-points are too few. So unless a doubt says otherwise, the levels there, and any step and moved electrons, are from single points with 30×30 k-points and a smearing of 0.01 eV. So is the binding energy, while the structures keep the usual settings. The FFT grids are set by hand, so that compared runs share them, and VASP warns wherever one is under its accurate size.", "definitions": "A stacking's letters are its planes' sites from the bottom, with capitals for the anions and a space between layers. Two layers are parallel if the sites run the same way from the first plane of each to its second. The binding energy is against the layers alone on the same lattice, per area of one interface, and a spacing is between the facing planes of atoms. The potential's step is the electrostatic potential in the vacuum above less that below, and so is positive where the dipole points up. An electron's vacuum level is that much higher below than above. The polarisation is the dipole per area, which is ε₀ times the step. The moved electrons are those that cross the middle of a gap as the layers are put together. A rise is null if it's under 60 mV and the bands touch or overlap.", "known_errors": ["Against measurements, r²SCAN+rVV10's mean absolute error, as a share of their mean, is 16% for the steps of BN's and four dichalcogenides' parallel stacks of 2 to 6 layers (chiefly Wang et al., arXiv:2108.07659, and Cao et al., arXiv:2407.20303; 14 values, mostly too low; 18% in changes between like cases, with 13 of 16 the right way; mark met); 0.3% for hexagonal layers' lattice constants, against their bulk crystals' (11 values, mostly too high; 2.2% in changes between like cases, with 53 of 53 the right way; mark met); 1.6% for the distances between layers' middles, against their bulk crystals' (13 values, mostly too high; 3.4% in changes between like cases, with 67 of 67 the right way; mark met). The marks are our own, and were set beforehand.", "r²SCAN+rVV10's steps are 10% off measured ones in bilayers and 20% in thicker stacks, for BN and dichalcogenides. It puts MoS₂'s above those of WS₂, MoSe₂ and WSe₂, where the one study of all four puts it lowest.", "The LDA has no long-range dispersion. Its binding energies in an early sample of bilayers differ from r²SCAN+rVV10's by 34% (144 cases, mostly below, and 50% at worst).", "Band edges and gaps weren't checked against measurements. These methods' gaps, HSE06's included, are usually under a free layer's quasiparticle gap."], "doubts": ["Some of these results are doubtful; see the notes after them."], "layers": [{"layer": "α-In₂Se₃-type Ga₂Se₃ (fourfold side down)", "structure": "of α-In₂Se₃'s type", "r²SCAN+rVV10": {"own_lattice_constant_A": 3.776, "strain_percent": 0.0, "size_of_its_own_step_V": 1.285}}, {"layer": "α-In₂Se₃-type Ga₂Se₃ (fourfold side up)", "structure": "of α-In₂Se₃'s type", "r²SCAN+rVV10": {"own_lattice_constant_A": 3.776, "strain_percent": 0.0, "size_of_its_own_step_V": 1.285}}], "each_layer_against_the_one_below": ["antiparallel", "parallel"], "lattice_constant_A": {"r²SCAN+rVV10": 3.776, "rev-vdW-DF2": 3.808, "optB86b-vdW": 3.8, "LDA": 3.736}, "binding_energy_meV_per_A2": {"r²SCAN+rVV10": 16.46, "LDA": 10.12}, "spacings_from_the_bottom_A": {"r²SCAN+rVV10": [3.212, 3.285], "rev-vdW-DF2": [3.085, 3.203], "optB86b-vdW": [3.091, 3.204], "LDA": [2.97, 3.086]}, "potential's_step_mV": {"r²SCAN+rVV10": 1246.9, "rev-vdW-DF2": 983.8, "optB86b-vdW": 1013.6, "LDA": 977.2, "HSE06-D3(BJ)": 1314.7}, "methods_agree_on_its_sign": "yes", "polarisation_pC_per_m": {"r²SCAN+rVV10": 11.04, "rev-vdW-DF2": 8.711, "optB86b-vdW": 8.975, "LDA": 8.652, "HSE06-D3(BJ)": 11.641}, "rise_of_the_mean_potential_at_the_atoms_from_each_layer_to_the_next_mV": {"r²SCAN+rVV10": [36.8, 1207.3], "rev-vdW-DF2": [null, 949.4], "rev-vdW-DF2 with spin–orbit coupling": [null, 939.9], "optB86b-vdW": [null, 976.5], "LDA": [null, 965.9], "HSE06": [33.3, 1278.8]}, "electrons_moved_up_across_each_gap_1e12_per_cm2": {"r²SCAN+rVV10": [-0.86, 1.96]}, "gap_eV": {"r²SCAN+rVV10": 0.191, "rev-vdW-DF2": -0.079, "rev-vdW-DF2 with spin–orbit coupling": -0.077, "optB86b-vdW": -0.061, "LDA": -0.005, "HSE06": 0.551}, "valence_and_conduction_edges_against_the_vacuum_above_eV": {"r²SCAN+rVV10": [-3.829, -3.638], "rev-vdW-DF2": [-4.073, -4.152], "rev-vdW-DF2 with spin–orbit coupling": [-4.068, -4.145], "optB86b-vdW": [-3.994, -4.055], "LDA": [-3.95, -3.955], "HSE06": [-3.965, -3.413]}, "their_places": {"r²SCAN+rVV10": ["0.32 of the way from Γ to M, with 70%, 30% and 0% on the layers from the bottom", "M, with 0%, 3% and 97% on the layers from the bottom"], "rev-vdW-DF2 with spin–orbit coupling": ["0.33 of the way from Γ to M, with 68%, 32% and 0% on the layers from the bottom", "Γ, with 2%, 12% and 86% on the layers from the bottom"], "HSE06": ["0.32 of the way from Γ to M, with 66%, 34% and 0% on the layers from the bottom", "Γ, with 0%, 4% and 96% on the layers from the bottom"]}, "r²SCAN+rVV10_structure": {"cell_A": [[3.2704, -1.8882, 0.0], [3.2704, 1.8882, 0.0], [0.0, 0.0, 40.0]], "fractional_positions": {"Se": "0.0000 0.0000 0.1833; 0.3333 0.3333 0.2697; 0.0000 0.0000 0.3405; 0.3333 0.3333 0.4208; 0.6667 0.6667 0.4916; 0.3333 0.3333 0.5780; 0.6667 0.6667 0.6601; 0.0000 0.0000 0.7309; 0.6667 0.6667 0.8173", "Ga": "0.3333 0.3333 0.2116; 0.6667 0.6667 0.3097; 0.0000 0.0000 0.4517; 0.6667 0.6667 0.5497; 0.3333 0.3333 0.6910; 0.0000 0.0000 0.7890"}}, "notes_on_the_results": {"doubts": ["In rev-vdW-DF2, rev-vdW-DF2 with spin–orbit coupling, optB86b-vdW and LDA the gap of the stack is under 0.15 eV, or closed (bands that overlap can show as a negative gap, or as a small positive one). So small a gap is rough, since the k-mesh and the smearing can move it by a few hundredths of an eV or more."]}, "run_times": ["r²SCAN+rVV10 relaxation in VASP, 2 runs (5 atoms): 292 to 775 s each on 8 vCPUs (AMD EPYC).", "r²SCAN+rVV10 relaxation in VASP (15 atoms): 1,285 s on 32 vCPUs (AMD EPYC).", "r²SCAN+rVV10 relaxation in VASP (5 atoms): 367 s on 16 vCPUs (AMD EPYC).", "r²SCAN+rVV10 single point and bands in VASP, 2 runs (15 atoms): 838 s each on 32 vCPUs (AMD EPYC).", "r²SCAN+rVV10 single points in VASP (5 atoms): 190 s on 32 vCPUs (AMD EPYC).", "rev-vdW-DF2 relaxation in VASP, 2 runs (5 atoms): 165 to 254 s each on 8 vCPUs (AMD EPYC).", "rev-vdW-DF2 relaxation in VASP (15 atoms): 810 s on 16 vCPUs (Intel Xeon).", "rev-vdW-DF2 single point and bands in VASP, 2 runs (15 atoms): 341 to 2,107 s each on 32 vCPUs (AMD EPYC, Intel Xeon).", "rev-vdW-DF2 single point and bands with spin–orbit coupling in VASP, 2 runs (15 atoms): 2,529 to 6,491 s each on 32 vCPUs (AMD EPYC, Intel Xeon).", "rev-vdW-DF2 single points in VASP (5 atoms): 83 s on 16 vCPUs (AMD EPYC).", "optB86b-vdW relaxation in VASP, 2 runs (5 atoms): 199 to 291 s each on 8 vCPUs (AMD EPYC).", "optB86b-vdW relaxation in VASP (15 atoms): 997 s on 16 vCPUs (AMD EPYC).", "optB86b-vdW single point and bands in VASP, 2 runs (15 atoms): 321 to 1,217 s each on 32 vCPUs (Intel Xeon).", "optB86b-vdW single points in VASP (5 atoms): 109 s on 16 vCPUs (AMD EPYC).", "LDA relaxation in VASP, 2 runs (5 atoms): 109 to 122 s each on 8 vCPUs (AMD EPYC).", "LDA relaxation in VASP (15 atoms): 509 s on 16 vCPUs (Intel Xeon).", "LDA single point and bands in VASP, 2 runs (15 atoms): 259 to 271 s each on 32 vCPUs (AMD EPYC, Intel Xeon).", "LDA single points in VASP (5 atoms): 118 s on 16 vCPUs (AMD EPYC).", "r²SCAN+rVV10 single points with spin in VASP (15 atoms): 2,260 s on 32 vCPUs (Intel Xeon).", "r²SCAN+rVV10 single points of the layers, together and alone, in VASP (15 atoms): 3,474 s on 32 vCPUs (Intel Xeon).", "HSE06-D3(BJ) single point in VASP (15 atoms): 1,778 s on 32 vCPUs (AMD EPYC)."]}